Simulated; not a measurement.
{"formula": "Mn3Al9Si", "space_group": "P6_3/mmc", "property": "core-level binding energy in X-ray photoemission", "of": {"line": "Si 2p3/2"}, "method": {"name": "HSE06 without the valence electrons' spin–orbit coupling, with a core electron lifted to the Fermi level on one atom in a supercell of 78 atoms, and the valence electrons relaxed (ΔSCF)", "program": "dft", "known_error": "In our tests without moments, this calculation in HSE06 missed 25 measured lines of B to Ti by 0.45 eV on average, mostly on the low side."}, "notes": ["The spins were started in the crystal's ferromagnetic order.", "The energies are the calculation's own, with no measured line to set their scale. In the supercell, the DFT code's search for a lower state of the electrons was off. Satellites, vibrations and surfaces are left out.", "The remaining notes are on the crystal's structure and ground state.", "r²SCAN can give a metal moments that are too large, or that the real one lacks, and can choose the wrong order."], "values": {"binding_energy_from_the_fermi_level_eV": 99.43, "counted_from": "the Fermi level"}, "structure": {"cell": {"a": 7.47, "c": 7.677}, "sites": [["Mn", "6h", 0.1166, 0.2332, 0.25], ["Al", "6h", 0.4574, 0.9148, 0.25], ["Al", "12k", 0.2026, 0.4052, 0.562], ["Si", "2a", 0, 0, 0]], "relaxed_in": "r²SCAN", "starting_structure": "a calculated one from the Materials Project"}, "ground_state": {"method": "r²SCAN", "program": "dft", "energy_above_hull_meV_per_atom": 0, "magnetic_order": "ferromagnetic"}, "notes_on_the_results": {"notes": ["The same calculation in plain r²SCAN gives 101.09 eV. Part of that difference is the core's own, and alike in all of the element's crystals."]}, "run_times": {"this_property": ["HSE06 single point (26 atoms, 108 k-points, spin-polarised): 9.1 min on 16 vCPUs (AMD EPYC).", "HSE06 ΔSCF core-level binding energy from a ground state and a core-hole run (78 atoms, 36 k-points, spin-polarised): 45 min on 32 vCPUs (AMD EPYC).", "r²SCAN single point (26 atoms, 108 k-points, spin-polarised): 11 s on 16 vCPUs (AMD EPYC).", "r²SCAN ΔSCF core-level binding energy from a ground state and a core-hole run (78 atoms, 36 k-points, spin-polarised): 3.0 min on 16 vCPUs (AMD EPYC).", "Together these used 27 vCPU-hours."]}}